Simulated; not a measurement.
{"formula": "C8H7N5O2", "space_group": "P-1", "property": "band gap", "method": {"name": "HSE06, without phonons or spin–orbit coupling, but for the values that name the coupling", "program": "dft", "known_error": ""}, "notes": ["Coordinates of k are in the reciprocal axes of the conventional cell."], "values": {"band_gap_eV": 3.34, "gap_type": "indirect", "valence_top_at": "zone-boundary point k = (0, 0.5, 0)", "conduction_bottom_at": "zone-boundary point k = (0, 0.5, 0.5)", "least_direct_gap_eV": 3.38, "least_direct_gap_at": "zone-boundary point k = (0, 0.5, 0.5)", "band_gap_with_spin_orbit_eV": 3.34}, "structure": {"cell": {"a": 6.863, "b": 6.977, "c": 10.273, "alpha": 77.51, "beta": 73.2, "gamma": 68.79}, "sites": [["C", "2i", 0.0964, 0.2059, 0.1796], ["C", "2i", 0.1989, 0.6774, 0.4945], ["C", "2i", 0.1928, 0.0814, 0.0667], ["C", "2i", 0.2074, 0.8723, 0.0875], ["C", "2i", 0.2695, 0.1737, 0.9359], ["C", "2i", 0.2984, 0.7564, 0.9789], ["C", "2i", 0.3609, 0.0591, 0.8267], ["C", "2i", 0.3746, 0.8513, 0.8503], ["H", "2i", 0.1155, 0.8008, 0.4254], ["H", "2i", 0.1466, 0.7998, 0.1879], ["H", "2i", 0.2239, 0.5261, 0.4686], ["H", "2i", 0.2553, 0.336, 0.9197], ["H", "2i", 0.3521, 0.6943, 0.4913], ["H", "2i", 0.3077, 0.5955, 0.9946], ["H", "2i", 0.4188, 0.1285, 0.7247], ["O", "2i", 0.4382, 0.1943, 0.3728], ["O", "2i", 0.4553, 0.5543, 0.7538], ["N", "2i", -0.0116, 0.1454, 0.3029], ["N", "2i", -0.0021, 0.4624, 0.2917], ["N", "2i", 0.0681, 0.6915, 0.6328], ["N", "2i", 0.1032, 0.3994, 0.1721], ["N", "2i", 0.4705, 0.7291, 0.7361]], "relaxed_in": "r²SCAN+rVV10", "starting_structure": "a measured one from the Crystallography Open Database"}, "ground_state": {"method": "r²SCAN+rVV10", "program": "dft", "energy_above_hull_meV_per_atom": 408, "band_gap_eV": 2.56, "magnetic_order": "none"}, "notes_on_the_results": {"notes": ["Spin–orbit coupling doesn't change the gap in r²SCAN on this structure, and so is taken not to change HSE06's."]}, "run_times": {"this_property": ["HSE06 single point with band energies (44 atoms, 24 k-points, bands at 4 k-points): 29 s on 32 vCPUs (Intel Xeon).", "r²SCAN single point, 2 runs (44 atoms): 6 s (24 k-points) and 25 s (108 k-points) on 16 vCPUs.", "r²SCAN single point with band energies, 2 runs (44 atoms, 24 k-points): 19 s (bands at 46 k-points) and 21 s (bands at 91 k-points) on 16 vCPUs (Intel Xeon).", "r²SCAN+SOC single point with band energies (44 atoms, 24 k-points, with a search for the band edges over many further k-points): 21 s on 16 vCPUs (Intel Xeon).", "Together these used 40 vCPU-minutes.", "Of these, the runs added for a study of the band edges with spin–orbit coupling (methods run: r²SCAN, r²SCAN+SOC) used 25 vCPU-minutes.", "A calculation may also rest on runs that weren't added for it."]}}